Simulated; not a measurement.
{"formula": "YMg14Ni", "space_group": "Amm2", "property": "relaxed structure and formation energy", "method": {"name": "r²SCAN", "program": "dft", "known_error": "On alloys and other crystals with few anions or none in our tests, it missed measured formation enthalpies by 0.05 eV per atom and volumes by 1.5% on average. Its competing phases and elements may have used any of our builds. Put on one zero, their energies agreed within 0.13 meV per atom in nine of ten, but about one magnetic run in fifty ended in another state."}, "notes": ["A learned potential took the relaxation's first steps, and DFT finished it. No distortion of lower symmetry was looked for, except any that an order of spins or orbitals brings, so the crystal may be unstable against one.", "The hull is built from a list of measured and predicted phases of these elements, in the same method. Most of those were relaxed by a learned potential and then loosely by DFT, which in a few left the potential's cell as it was.", "In our tests the cohesive energies of 22 transition metals missed by 0.4 eV per atom on average, and a compound carries its elements' errors in proportion.", "The states at the Fermi level are averaged over about 0.1 eV.", "A label such as Mg1 counts that element's sites, in the structure's order.", "The formation energy is relative to hcp Y (ferromagnetic in r²SCAN, unlike the real metal; the moments lower that metal by about 40 meV per Y atom), hcp Mg and ferromagnetic fcc Ni.", "The relaxed crystal is itself among the listed phases, one from the Materials Project."], "caution": "Some of these results are doubtful; see the notes after them.", "structure": {"cell": {"a": 10.137, "b": 6.111, "c": 11.481}, "sites": [["Y", "2a", 0, 0, 0], ["Mg", "2b", 0.5, 0, 0.0211], ["Mg", "2b", 0.5, 0, 0.5152], ["Mg", "4c", 0.2046, 0, 0.3804], ["Mg", "4c", 0.2624, 0, 0.8552], ["Mg", "4d", 0, 0.2356, 0.7457], ["Mg", "4e", 0.5, 0.2448, 0.2681], ["Mg", "8f", 0.2477, 0.2473, 0.61], ["Ni", "2a", 0, 0, 0.5434]], "relaxed_in": "r²SCAN", "before_relaxation": {"source": "a calculated one from the Alexandria database", "space_group": "Amm2", "cell": {"a": 10.211, "b": 6.141, "c": 11.483}, "sites": [["Y", "2a", 0, 0, 0], ["Mg", "2b", 0.5, 0, 0.0229], ["Mg", "2b", 0.5, 0, 0.517], ["Mg", "4c", 0.204, 0, 0.3801], ["Mg", "4c", 0.2618, 0, 0.855], ["Mg", "4d", 0, 0.2361, 0.7458], ["Mg", "4e", 0.5, 0.2443, 0.2695], ["Mg", "8f", 0.247, 0.2476, 0.6096], ["Ni", "2a", 0, 0, 0.5436]]}}, "values": {"formation_energy_eV_per_atom": 0.019, "energy_above_hull_meV_per_atom": 74, "cohesive_energy_eV_per_atom": 2.03, "band_gap_eV": 0.0, "states_at_fermi_level_per_eV_per_atom": 0.43, "unenhanced_sommerfeld_coefficient_mJ_per_K2_per_mol_of_atoms": 1.01, "density_g_per_cm3": 2.28, "volume_Å3_per_atom": 22.22, "magnetic_order": "none", "dimensions_of_bonding": 3, "is_polar": true, "nearest_neighbours_Å": {"Mg–Ni": 2.73, "Mg–Mg": 2.88, "Y–Ni": 3.1}, "neighbours": {"Y": "2 Ni at 3.10 Å and 10 Mg at 3.14 to 3.26 Å [anticuboctahedron]", "Mg1": "12 Mg at 3.06 to 3.30 Å [anticuboctahedron]", "Mg2 and Mg6": "12 Mg at 2.99 to 3.59 Å [anticuboctahedron]", "Mg3": "1 Ni at 2.79 Å and 11 Mg at 3.05 to 3.59 Å", "Mg4": "11 Mg at 3.04 to 3.31 Å and 1 Y at 3.14 Å [anticuboctahedron]", "Mg5": "1 Ni at 2.73 Å, 8 Mg at 2.88 to 3.28 Å and 2 Y at 3.25 and 3.26 Å", "Mg7": "10 Mg at 2.96 to 3.49 Å, 1 Ni at 3.03 Å and 1 Y at 3.21 Å [anticuboctahedron]", "Ni": "8 Mg (2 at 2.73, 2 at 2.79 and 4 at 3.03 Å) and 2 Y at 3.10 Å"}, "lowest_mixture_of_other_formulas": [{"formula": "Mg", "share_of_atoms": 0.562}, {"formula": "YMg5Ni", "space_group": "Cmcm", "share_of_atoms": 0.438, "formation_energy_eV_per_atom": -0.127, "structure_is_by_analogy": true}], "energy_above_that_mixture_meV_per_atom": 74}, "notes_on_the_results": {"notes": ["Learned potentials relaxed some other structures of this formula and put them higher, and DFT didn't calculate them, so one may still be lower. The nearest is in space group P-6m2, and is estimated to lie about 25 meV per atom higher.", "No moments survive from a start with parallel spins."]}, "run_times": {"relaxation_and_ground_state": ["The learned potential PET-OMat, first guess at the structure, which DFT may not use (16 atoms): 10 s on 4 vCPUs (AMD EPYC).", "r²SCAN single point, 2 runs (16 atoms): 19 s (108 k-points, light settings) and 31 s (32 k-points, spin-polarised) on 4 vCPUs (AMD EPYC).", "r²SCAN single point, 2 runs (16 atoms): 16 s (108 k-points, spin-polarised, light settings) and 27 s (648 k-points) on 16 vCPUs (AMD EPYC).", "r²SCAN relaxation, 2 runs (16 atoms, 4 steps): 18 s (120 k-points) and 41 s (648 k-points) on 16 vCPUs (AMD EPYC).", "r²SCAN single point with band energies (16 atoms, 120 k-points, bands at 134 k-points): 21 s on 16 vCPUs (AMD EPYC).", "Together these used 37 vCPU-minutes."]}}